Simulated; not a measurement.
{"formula": "NaLaRhH5", "space_group": "P4/nmm", "property": "Bader charges", "method": {"name": "r²SCAN, with Bader's analysis of the density", "program": "our DFT code", "known_error": "In our tests on over 100 crystals, our DFT code's and VASP's mean charges of an element differed by 0.01 e in the median, and by about 0.3 e at most, in perchlorates, where our DFT code's match a calculation with all the electrons."}, "notes": ["A Bader charge is not an oxidation state: in a salt it's usually smaller, and in an alloy it also counts how the atoms share the space.", "Our own script averages the atoms' charges, and gives any maximum of the density on a bond between two like atoms of a non-metal or metalloid to those atoms."], "caution": "The crystal's structure or ground state is in some doubt; see the notes after the results.", "structure": {"origin_choice": 2, "cell": {"a": 5.197, "c": 7.561}, "sites": [["Na", "2a", 0.75, 0.25, 0], ["La", "2b", 0.75, 0.25, 0.5], ["Rh", "2c", 0.25, 0.25, 0.2648], ["H", "2c", 0.25, 0.25, 0.0427], ["H", "8j", 0.0231, 0.0231, 0.2615]], "relaxed_in": "r²SCAN", "starting_structure": "a calculated one, made by putting other elements into a structure from the Materials Project or the Crystallography Open Database and relaxing it with the learned potential PET-OMat"}, "values": {"mean_charges_e": {"Na": 0.87, "La": 1.65, "Rh": -0.44, "H": -0.42}, "mean_basin_volumes_Å3": {"Na": 9.9, "La": 22.5, "Rh": 21.8, "H": 9.6}}, "ground_state": {"method": "r²SCAN", "program": "our DFT code", "energy_above_hull_meV_per_atom": 56, "magnetic_order": "none"}, "notes_on_the_results": {"notes": ["The remaining notes are on the crystal's structure and ground state.", "In r²SCAN, a gap as narrow as this crystal's is often half the real one, or less."]}, "run_times": {"this_property": ["Our DFT code, r²SCAN single point with Bader charges (16 atoms, 245 k-points): 22 s on 4 vCPUs (Intel Xeon)."]}}